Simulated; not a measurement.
{"formula": "Au4In3Ge", "space_group": "Pmm2", "property": "electric field gradients and quadrupole couplings", "method": {"name": "r²SCAN", "program": "dft", "known_error": "These runs use's own PAW data, which differ from the ground state's."}, "notes": ["The gradients are for atoms at rest. Vzz is the tensor's principal value of largest size. A coupling is the size of eQVzz/h, for the isotope's tabulated quadrupole moment Q (Stone, IAEA, INDC(NDS)-0833, 2021). A site's number counts its element's sites in the structure's order.", "Spin–orbit coupling is left out, which can move the gradients at and beside Au and In. In our tests it moved some heavy elements' by next to nothing, and Bi's in Bi₂Se₃ by over half."], "caution": "Some of these results are doubtful; see the notes after them.", "values": {"sites": {"Au1": {"Vzz_1e21_V_per_m2": 12.8, "asymmetry": 0.04, "Vzz_axis": "along a", "isotope": "197Au", "quadrupole_coupling_size_MHz": 170, "highest_NQR_line_MHz": 85.0}, "Au2": {"Vzz_1e21_V_per_m2": 13.5, "asymmetry": 0.46, "Vzz_axis": "along a", "isotope": "197Au", "quadrupole_coupling_size_MHz": 178, "highest_NQR_line_MHz": 92.1}, "Au3": {"Vzz_1e21_V_per_m2": 12.0, "asymmetry": 0.11, "Vzz_axis": "along a", "isotope": "197Au", "quadrupole_coupling_size_MHz": 158, "highest_NQR_line_MHz": 79.3}, "Au4": {"Vzz_1e21_V_per_m2": 12.6, "asymmetry": 0.31, "Vzz_axis": "along a", "isotope": "197Au", "quadrupole_coupling_size_MHz": 166, "highest_NQR_line_MHz": 84.4}, "In1": {"Vzz_1e21_V_per_m2": 2.78, "asymmetry": 0.13, "isotope": "115In", "quadrupole_coupling_size_MHz": 51.9, "highest_NQR_line_MHz": 8.63}, "In2": {"Vzz_1e21_V_per_m2": -3.52, "asymmetry": 0.63, "isotope": "115In", "quadrupole_coupling_size_MHz": 65.7, "highest_NQR_line_MHz": 10.6}, "In3": {"Vzz_1e21_V_per_m2": -2.21, "asymmetry": 0.68, "isotope": "115In", "quadrupole_coupling_size_MHz": 41.2, "highest_NQR_line_MHz": 6.61}, "Ge": {"Vzz_1e21_V_per_m2": 3.29, "asymmetry": 0.2, "isotope": "73Ge", "quadrupole_coupling_size_MHz": 15.6, "highest_NQR_line_MHz": 2.59}}}, "structure": {"cell": {"a": 3.675, "b": 4.216, "c": 10.58}, "sites": [["Au", "1a", 0, 0, 0], ["Au", "1b", 0, 0.5, 0.1846], ["Au", "1c", 0.5, 0, 0.5088], ["Au", "1d", 0.5, 0.5, 0.6975], ["In", "1a", 0, 0, 0.7423], ["In", "1b", 0, 0.5, 0.4496], ["In", "1c", 0.5, 0, 0.2419], ["Ge", "1d", 0.5, 0.5, 0.9504]], "relaxed_in": "r²SCAN", "starting_structure": "a guess, made by putting other elements into another crystal's structure, and relaxing or resizing it with learned potentials"}, "ground_state": {"method": "r²SCAN", "program": "dft", "energy_above_hull_meV_per_atom": 57, "magnetic_order": "none"}, "notes_on_the_results": {"notes": ["By Löwdin's projections in the DFT code, Au1's d orbitals hold 9.61 electrons, and dxy + dx²−y² − (dxz + dyz)/2 − dz² is −0.02, with z along the axis of Vzz; Au2's d orbitals hold 9.64 electrons, and dxy + dx²−y² − (dxz + dyz)/2 − dz² is −0.02, with z along the axis of Vzz; Au4's d orbitals hold 9.63 electrons, and dxy + dx²−y² − (dxz + dyz)/2 − dz² is −0.02, with z along the axis of Vzz. These counts move charge from anions to cations, so they compare only between sites with like neighbours, and to about 0.03 electron. A positive imbalance makes Vzz more positive, but uneven p orbitals, which aren't counted, often outweigh it.", "The gradient at Au1, Au2, Au3 and Au4 is less sure than the known error says. Those of linear gold(I) were 11 to 38% too small, and those of square-planar gold(III) up to 1.9 mm/s off, most of all where the measured one is near zero.", "At In1, In2, In3 and Ge, a coarser mesh of k-points may change the gradient by up to a quarter, or by 0.04 × 10²¹ V/m² where it is small."]}, "run_times": {"this_property": ["r²SCAN single point with electric field gradients (8 atoms, 2,448 k-points): 3.0 min on 4 vCPUs (Intel Xeon).", "r²SCAN single point with electric field gradients on a coarser k-mesh as a check (8 atoms, 1,144 k-points): 2.2 min on 4 vCPUs (Intel Xeon).", "r²SCAN single point (8 atoms, 540 k-points): 50 s on 4 vCPUs (AMD EPYC).", "Together these used 24 vCPU-minutes."]}}